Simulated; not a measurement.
{"formula": "Ba3Ag4Ga4", "space_group": "Immm", "property": "plasma frequency and Fermi velocity", "method": {"name": "r²SCAN", "program": "The DFT code and BoltzTraP2 26.3.1", "known_error": "In our tests on 28 metals, its plasma frequencies missed the measured ones by 13% in the median and were mostly too high, most of all in the magnets Fe and FeSn, at 1.7 and 2.6 times the measured."}, "notes": ["BoltzTraP2 interpolated the bands from 6108 irreducible k-points. The sums over the Fermi surface are at 300 K, without spin–orbit coupling. The plasma frequency is Drude's, unscreened. All electrons are taken to have one mean free path λ, which isn't calculated. Correlations that make electrons heavier are left out."], "values": {"plasma_frequency_eV": 3.63, "rms_fermi_velocity_1e5_m_per_s": 4.54, "resistivity_times_mean_free_path_1e-16_ohm_m2": 18.1, "lowest_plasma_frequency_eV": 2.67, "highest_plasma_frequency_eV": 4.1, "resistivity_times_mean_free_path_along_best_axis_1e-16_ohm_m2": 13.7, "resistivity_times_mean_free_path_along_worst_axis_1e-16_ohm_m2": 33.9}, "structure": {"cell": {"a": 4.628, "b": 4.708, "c": 27.024}, "sites": [["Ba", "2a", 0, 0, 0], ["Ba", "4j", 0.5, 0, 0.3486], ["Ag", "4i", 0, 0, 0.4467], ["Ag", "4j", 0.5, 0, 0.1987], ["Ga", "4i", 0, 0, 0.2501], ["Ga", "4j", 0.5, 0, 0.1001]], "relaxed_in": "r²SCAN", "starting_structure": "a calculated one from the Alexandria database"}, "ground_state": {"method": "r²SCAN", "program": "dft", "energy_above_hull_meV_per_atom": 89, "magnetic_order": "none"}, "notes_on_the_results": {"notes": ["The plasma frequency is 4.10 eV along a, 3.95 along b and 2.67 along c, with a root mean square of 3.63. On their own k-mesh, these sums have 0.65 states per eV and atom at the Fermi level.", "The resistivity times λ is 13.7 × 10⁻¹⁶ Ω m² along a, 15.7 along b and 33.9 along c, with a harmonic mean of 18.1."]}, "run_times": {"this_property": ["r²SCAN single point with band energies, 16 runs (11 atoms, 144 k-points): from 7 s (bands at 57 k-points) to 1.9 min (bands at 963 k-points) on 16 vCPUs, summing to 13 min.", "BoltzTraP2, band interpolation and Boltzmann transport, 5 runs (11 atoms, 9 bands): from 4 s (57 irreducible k-points) to 30 s (2,273 irreducible k-points) on 4 vCPUs (AMD EPYC), summing to 52 s.", "BoltzTraP2, band interpolation and Boltzmann transport (11 atoms, 9 bands, 6,108 irreducible k-points): 1.9 min on 32 vCPUs (Intel Xeon).", "Together these used 4.7 vCPU-hours."]}}